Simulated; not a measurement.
{"title": "Si dissolved in Zr", "series": ["Guests in Zr, between the sites", "Guests in Zr, on the host's site", "Si in elemental metals, between the sites", "Si in elemental metals, on the host's site"], "method": "Plane-wave PAW DFT in our DFT code, in a neutral periodic cell of the ideal crystal, of fixed size, at 0 K, with no zero-point energy or spin–orbit coupling. The learned potential PET-MAD-S 1.6 proposed starting structures, and gives none of the values. r²SCAN relaxed them with quicker settings: a 2×2×2 k-mesh, a smearing of 0.2 eV, coarser grids, larger cores for a host's late metals, and plane waves that fade out around 390 eV. r²SCAN's energies are single points at those structures, on a 5×5×4 mesh (interpolated from a coarser one) with that cutoff at 390 eV and a search for lower electronic and magnetic states, and are extrapolated from a smearing of 0.1 eV to none. PBEsol, RPBE and optB86b-vdW gave single points on the coarse mesh, with spin only where r²SCAN has moments and with those structures stretched to each one's own lattice, and take r²SCAN's correction for the mesh.", "definitions": "A solution energy is that of putting one guest atom in the crystal, and is positive where that costs energy. The guest comes from diamond-cubic Si. A removed host atom joins the host. A relaxation volume is by how much the defect would swell the crystal at a fixed shape (which the bulk modulus also assumes), from the cell's pressure. The strain energy is roughly what that swelling would take off the solution energy, and hasn't been taken off. A route's highest saddle includes the making of any vacancy, and so is its activation energy in equilibrium, along its easiest direction. Routes and sites that aren't listed aren't compared, and may be lower.", "known_errors": "These solution energies haven't been checked against measurements. Fast diffusers' activation energies in Ti and Zr were on average 24% off the measured ones. That misses our mark for the values. In metals, solutes' activation energies by vacancies were on average 6% off the measured ones, and their differences 74%. That misses our mark for the differences. In tests, a final mesh 1.6 times as dense moved 9 solution energies by 0.03 eV on average (0.9% of their size, and 0.06 eV at most). Cells of twice the size moved 15 solution energies by 0.05 eV on average (1.4% of their size, and 0.19 eV at most). VASP in our DFT code's place moved 9 solution energies by 0.01 eV on average (0.3% of their size, and 0.03 eV at most).", "host": {"name": "Zr", "structure": "hexagonal close-packed", "space_group": "P6_3/mmc (194)", "r²SCAN lattice constants, Å": [3.245, 3.245, 5.155], "r²SCAN bulk modulus, GPa": 95, "supercell": "96 sites, at least 12.98 Å from their images"}, "sites": {"on the Zr site": {"solution energy, eV": {"r²SCAN": -0.95, "PBEsol": -1.23, "RPBE": -0.88, "optB86b-vdW": -1.07}, "agreement": "r²SCAN, PBEsol, RPBE and optB86b-vdW put it from -1.23 to -0.88 eV, a spread of 37% of r²SCAN's value.", "in r²SCAN": {"guest's nearest atoms' distances, Å": {"Zr": [3.06, 3.07, 3.07, 3.07, 3.07, 3.07, 3.14, 3.15, 3.15, 3.15, 3.15, 3.15]}, "guest's moment, μB": 0.0, "relaxation volume, Å³": -14.9, "those distances in the perfect crystal, Å": {"Zr": [3.19, 3.19, 3.19, 3.19, 3.19, 3.19, 3.24, 3.24, 3.24, 3.24, 3.24, 3.24]}, "guest's distance from the site, Å": 0.0, "largest move of a host atom, Å": 0.12, "strain energy of the fixed cell, eV": 0.03, "atoms around the guest (x y z from it, Å)": "Zr 0.00 1.78 2.49; Zr -1.54 -0.90 2.49; Zr 0.01 1.78 -2.50; Zr -1.54 -0.89 -2.50; Zr 1.55 -0.90 -2.49; Zr 1.55 -0.89 2.49; Zr -1.54 -2.74 0.00; Zr 1.60 2.71 0.00; Zr -1.60 2.71 0.00; Zr -3.15 0.03 0.00; Zr 3.15 0.04 0.00; Zr 1.55 -2.75 0.00"}}, "added, as an interstitial": {"solution energy, eV": {"r²SCAN": 0.22, "PBEsol": 0.23, "RPBE": 0.26, "optB86b-vdW": 0.33}, "agreement": "r²SCAN, PBEsol, RPBE and optB86b-vdW put it from 0.22 to 0.33 eV, a spread of 50% of r²SCAN's value.", "in r²SCAN": {"form": "The guest lies off the sites, 1.99 Å from the nearest.", "guest's nearest atoms' distances, Å": {"Zr": [2.51, 2.51, 2.58, 2.58, 2.66, 2.66]}, "guest's moment, μB": 0.0, "relaxation volume, Å³": 20.3, "atoms around the guest (x y z from it, Å)": "Zr 0.30 -1.79 1.73; Zr -1.70 -0.63 -1.73; Zr -1.48 1.49 1.50; Zr 2.03 -0.54 -1.50; Zr 1.85 1.34 1.36; Zr 0.24 2.27 -1.36; Zr -2.86 -1.42 1.16; Zr 0.20 -3.19 -1.16", "strain energy of the fixed cell, eV": 0.05}}}, "compared": {"lowest of these sites": {"r²SCAN": "Zr site", "PBEsol": "Zr site", "RPBE": "Zr site", "optB86b-vdW": "Zr site"}, "each route's highest saddle over the guest on its lowest site, eV": {"as an interstitial": {"r²SCAN": 1.79, "PBEsol": 1.86, "RPBE": 1.74, "optB86b-vdW": 1.88}, "by vacancies": {"r²SCAN": 3.38, "PBEsol": 3.36, "RPBE": 3.06, "optB86b-vdW": 3.25}}, "lowest of these routes": {"r²SCAN": "as an interstitial", "PBEsol": "as an interstitial", "RPBE": "as an interstitial", "optB86b-vdW": "as an interstitial"}}, "run_times": ["r²SCAN relaxation of the perfect supercell, in our DFT code (96 atoms): 91 s on 16 vCPUs (AMD EPYC).", "r²SCAN single points at the full cutoff, on the fine mesh with a search for lower electronic states, and on the coarse mesh, in our DFT code, 6 runs (96 to 97 atoms): 557 to 2,014 s each on 16 vCPUs (AMD EPYC, Intel Xeon).", "single points in PBEsol, RPBE, optB86b-vdW, in our DFT code, 3 runs (96 to 97 atoms): 147 to 1,050 s each on 8 vCPUs (AMD EPYC, Intel Xeon).", "relaxations of a reference crystal or molecule in each functional, in our DFT code, 4 runs (2 to 8 atoms): 5 to 13 s each on 8 vCPUs (AMD EPYC).", "a search for single sites' forms with the learned potential PET-MAD-S 1.6, which only proposes structures (96 atoms): 43 s on 4 vCPUs (AMD EPYC).", "r²SCAN relaxations of one site, in our DFT code (96 atoms): 137 s on 8 vCPUs (AMD EPYC).", "a search for forms and paths with the learned potential PET-MAD-S 1.6, which only proposes structures (97 atoms): 415 s on 8 vCPUs (Intel Xeon).", "a stretch of the search for the lowest path, which is many r²SCAN relaxations and elastic bands, in our DFT code, 4 runs (97 atoms): 1,392 to 3,391 s each on 16 vCPUs (AMD EPYC, Intel Xeon)."]}